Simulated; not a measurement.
{"compound": "Nb(C7H7)(C5H4Me)", "formula": "C13H14Nb", "g_per_mol": 263.2, "ligands_with_charges_guessed_from_their_bond_lengths": {"C7H7": "C1=CC=C[CH-]C=C1, bound by 7 C in the start", "C5H4Me": "Cc1cc[cH-]c1, bound by 5 C in the start"}, "crystal": "This packing is hypothetical. The start is the measured structure of Ta(C7H7)(C5H4Me) (at 193 K, Wontae Noh and Gregory S. Girolami, 2008, doi:10.1021/ic7015963; COD 4304127), with its Ta replaced by Nb. A real crystal of the compound, if there is one, may pack or join in another way, which would probably make it less volatile. As it's used here, it's in P2_1/c and is made of molecules, with 4 C13H14Nb in a primitive cell.", "method": "Plane-wave PAW DFT in VASP 6.6.1, at 520 eV, without spin–orbit coupling. rev-vdW-DF2 relaxed the crystal, with its cell and in its starting symmetry unless a mode at Γ proved clearly unstable, and the free molecule. r²SCAN-D4, r²SCAN+rVV10 and, in all but the dearest crystals, PBE0-D4 are single points on those structures. The compound is taken to stay this crystal and to evaporate whole: melting, other crystal forms, the loss of a ligand and decomposition weren't calculated, so a value doesn't show that it can be sublimed. Each molecule is in a cube that keeps it over 9 Å from its images, with a dipole correction. The crystal's k-mesh is 2×2×2 for its energies, in a primitive cell of 8.1×11.4×12.3 Å, and repeats over at least 10.5 Å for its relaxation. PBE0's exact exchange is cut off at 7 Å in both phases. No larger or smaller molecule was tried in the vapour. Its vibrations weren't calculated, so it has no vapour pressure, and the crystal's stability is untested.", "known_errors": ["In a check against measurements, rev-vdW-DF2 met our marks for enthalpies and temperatures, but missed our mark for changes between like compounds. They're mostly halides, carbonyls, cyclopentadienyls and β-diketonates, with no amide or alkoxide. Some vibrations, single points and gases' shapes were redone after its first scores.", "On 69 measured crystals the enthalpy's mean error was 13% in rev-vdW-DF2, 13% in r²SCAN-D4, 19% in r²SCAN+rVV10 and 11% in PBE0-D4, with biases of +8%, +3%, +17% and +3%. Part of that is the measurements', as two of one compound differ by 13% on average, in the 39 that have several. In rev-vdW-DF2 the change between 92 like pairs was off by 14 kJ/mol (81% of its mean size), with the right sign in 40 of the 53 changes of 10 kJ/mol or more.", "On 29, the kelvins at which a measured pressure is reached were off by 8%, 12%, 8% and 12%, in that order of methods, and the pressures by a mean 1.0, 1.6, 1.0 and 1.7 powers of ten. For the 16 metal-organics, hypothetical packings included, log10 of the calculated pressure over the measured one averaged +1.2, +1.9, +0.1 and +2.4, and 9 M(acac)3's entropies of sublimation were 12 to 20% too high, which r²SCAN+rVV10's high enthalpies offset.", "Hypothetical packings were off by 24% in 25 enthalpies and 15% in 6 temperatures, in rev-vdW-DF2. The worst temperature, ZrBr4's, was off by -44%.", "A second DFT program, our DFT code, repeated 44 early crystals' static energies on the same structures. It differed by a mean 1.5% in r²SCAN+rVV10, but was always lower in rev-vdW-DF2: by 4 to 7% for compounds with carbon, and by up to 18% for halides.", "In small crystals, 680 eV (six tested) or finer grids (five) moved the static energies by 0.6% at most. Another 3 Å on the least vacuum and the mesh's least repeat (eleven) moved them by up to 0.3%, or 2% in SbI3. A larger cell for the vibrations moved six crystals' entropies by up to 1.6%, and their lowest optical modes by up to 7%, but in 39 whose first cell had forces of over 0.04 eV/Å it moved the entropy by up to 6%, and in 17 of those a low mode by 10 to 58%. ", "For a random 30 early molecules of over 35 atoms, a longer search of the gas's shapes, from another seed, gained at most 0.6 kJ/mol (0.3% of the static energy). "], "spin": {"net_unpaired_electrons": "1", "about": "The lowest that was found in r²SCAN, for the molecule in its starting shape. It's held in both phases, with the crystal's molecules parallel.", "others_in_kJ_per_mol_above_it": {"3": 296}}, "sublimation": [{"change": "Nb(C7H7)(C5H4Me), crystal → Nb(C7H7)(C5H4Me), gas", "static_energy_kJ_per_mol": {"rev-vdW-DF2": 104.4, "r²SCAN-D4": 92.3, "r²SCAN+rVV10": 108.8, "PBE0-D4": 89.9, "range": "18.9 kJ/mol, 19% of their mean size"}, "enthalpy_at_298_K_kJ_per_mol_guessed_as_2RT_less": {"rev-vdW-DF2": 99.4, "r²SCAN-D4": 87.4, "r²SCAN+rVV10": 103.9, "PBE0-D4": 85.0, "range": "18.9 kJ/mol, 20% of their mean size"}}], "parts_of_the_first_static_energy_kJ_per_mol": {"parting_the_rigid_molecules_in_rev-vdW-DF2": 105.6, "their_relaxing_in_the_gas_in_rev-vdW-DF2": -1.2, "the_D4_term_of_r²SCAN-D4": 55.4, "the_D4_term_of_PBE0-D4": 92.3}, "in_rev-vdW-DF2": {"mean_bonds_Å": {"relaxed_crystal": {"Nb–C": 2.352}, "gas": {"Nb–C": 2.351}}, "crystal": {"density_g_per_cm3": 1.684, "short_contacts_between_molecules_Å": {"C···H": 2.56, "H···H": 2.19, "C···C": 3.55}, "space_group": "P2_1/c", "hall_symbol": "-P 2ybc", "cell_Å_and_degrees": [12.315, 8.072, 11.398, 90.0, 113.647, 90.0], "fractional_sites": "Nb 0.2234 0.0188 0.4538; C 0.3949 0.9552 0.7799; C 0.2347 0.0374 0.2567; C 0.1207 0.0957 0.2420; C 0.3475 0.0803 0.3530; C 0.0914 0.2109 0.3194; C 0.3743 0.1909 0.4587; C 0.1689 0.2951 0.4316; C 0.2948 0.2866 0.4937; C 0.1942 0.7303 0.4809; C 0.1097 0.8192 0.5130; C 0.3097 0.7720 0.5732; C 0.1735 0.9163 0.6244; C 0.2974 0.8869 0.6627; H 0.4818 0.9398 0.7750; H 0.3980 0.8899 0.8664; H 0.3815 0.0874 0.7936; H 0.2348 0.9364 0.1929; H 0.0454 0.0326 0.1682; H 0.4225 0.0077 0.3527; H 0.9967 0.2257 0.2966; H 0.4669 0.1915 0.5274; H 0.1258 0.3639 0.4839; H 0.3338 0.3494 0.5864; H 0.1750 0.6442 0.4014; H 0.0136 0.8140 0.4619; H 0.3936 0.7227 0.5771; H 0.1351 0.9987 0.6736"}, "gas": {"Nb(C7H7)(C5H4Me)": {"search": "The learned potential OrbMol-v2 relaxed 16 shaken starts, with any groups turned, and no other isomer tried. DFT relaxed the shape that it has in the crystal's start, and the potential's lowest. They ended within 0.3 kJ/mol. One ring was then turned halfway to its next atom and it was relaxed again, which gained under 0.3 kJ/mol, if anything.", "ligand_atoms_at_bonding_distance": "Nb has 12 C", "dipole_D_in_r²SCAN": 1.88, "structure_Å": "Nb -0.061 0.131 -0.107; C 1.915 -1.923 1.895; C -1.702 1.468 -1.041; C -1.352 0.472 -1.995; C -2.002 1.308 0.342; C -1.215 -0.933 -1.803; C -2.021 0.111 1.113; C -1.396 -1.687 -0.608; C -1.752 -1.222 0.690; C 1.808 1.550 0.421; C 2.171 0.782 -0.723; C 1.637 0.648 1.514; C 2.221 -0.589 -0.332; C 1.895 -0.680 1.056; H 1.215 -1.847 2.740; H 2.923 -2.097 2.311; H 1.643 -2.810 1.305; H -1.625 2.502 -1.389; H -1.043 0.845 -2.976; H -2.121 2.235 0.909; H -0.815 -1.489 -2.654; H -2.156 0.246 2.190; H -1.113 -2.741 -0.669; H -1.706 -1.969 1.487; H 1.690 2.631 0.457; H 2.379 1.173 -1.717; H 1.365 0.922 2.533; H 2.480 -1.429 -0.975"}}}, "run_times": ["r²SCAN single point on a molecule, to choose its spin, in VASP, 2 runs (28 atoms): 90 to 197 s each on 16 vCPUs (AMD EPYC).", "rev-vdW-DF2 relaxation of a crystal and its cell in VASP (112 atoms): 2,071 s on 16 vCPUs (AMD EPYC).", "single points on a crystal, up to r²SCAN+rVV10, in VASP (112 atoms): 1,033 s on 16 vCPUs (AMD EPYC).", "single points on a crystal, up to PBE0, in VASP (112 atoms): 5,927 s on 32 vCPUs (AMD EPYC).", "rev-vdW-DF2 single point on a molecule in its crystal's shape, in VASP (28 atoms): 2,260 s on 16 vCPUs (AMD EPYC).", "a search of a molecule's shapes, with the learned potential OrbMol-v2 (28 atoms): 59 s on 8 vCPUs (AMD EPYC).", "rev-vdW-DF2 relaxation of a molecule in VASP, 3 runs (28 atoms): 535 to 1,053 s each on 16 vCPUs (AMD EPYC, Intel Xeon).", "single points on a molecule, up to r²SCAN+rVV10, in VASP (28 atoms): 1,716 s on 16 vCPUs (AMD EPYC).", "single points on a molecule, up to PBE0, in VASP (28 atoms): 1,445 s on 16 vCPUs (AMD EPYC)."]}